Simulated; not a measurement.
{"formula": "BaRhSn", "space_group": "P2_13", "property": "relaxed structure and formation energy", "method": {"name": "r²SCAN", "program": "dft", "known_error": "On alloys and other crystals with few anions or none in our tests, it missed measured formation enthalpies by 0.05 eV per atom and volumes by 1.5% on average. Its competing phases and elements may have used any of our builds. Put on one zero, their energies agreed within 0.13 meV per atom in nine of ten, but about one magnetic run in fifty ended in another state."}, "notes": ["A learned potential took the relaxation's first steps, and DFT finished it. No distortion of lower symmetry was looked for, except any that an order of spins or orbitals brings, so the crystal may be unstable against one.", "The values with spin–orbit coupling rest on a further run, with no atom moved. All the others leave it out.", "The hull is built from a list of measured and predicted phases of these elements, in the same method. Most of those were relaxed by a learned potential and then loosely by DFT, which in a few left the potential's cell as it was.", "In our tests the cohesive energies of 22 transition metals missed by 0.4 eV per atom on average, and a compound carries its elements' errors in proportion.", "The states at the Fermi level are averaged over about 0.1 eV.", "The formation energy is relative to bcc Ba, fcc Rh and grey Sn.", "r²SCAN puts grey tin, the reference for Sn, about 0.1 eV per atom too far below white tin, the metal (against the real difference in Mehl et al., arXiv:2010.07168). So a metal's formation energy can be about 0.1 eV too high for each Sn atom, as our fit to measured intermetallics also finds, with a wide scatter. That changes its energy above the hull only where elemental Sn is a competing phase."], "structure": {"cell": {"a": 7.11}, "sites": [["Ba", "4a", 0.0863, 0.0863, 0.0863], ["Rh", "4a", 0.8328, 0.8328, 0.8328], ["Sn", "4a", 0.4053, 0.4053, 0.4053]], "relaxed_in": "r²SCAN", "before_relaxation": {"source": "a calculated one from the Alexandria database", "space_group": "P2_13", "cell": {"a": 7.15}, "sites": [["Ba", "4a", 0.0888, 0.0888, 0.0888], ["Rh", "4a", 0.8285, 0.8285, 0.8285], ["Sn", "4a", 0.4052, 0.4052, 0.4052]]}}, "values": {"formation_energy_eV_per_atom": -0.644, "energy_above_hull_meV_per_atom": 31, "cohesive_energy_eV_per_atom": 4.22, "band_gap_eV": 0.0, "states_at_fermi_level_per_eV_per_atom": 0.8, "unenhanced_sommerfeld_coefficient_mJ_per_K2_per_mol_of_atoms": 1.87, "density_g_per_cm3": 6.63, "volume_Å3_per_atom": 29.96, "magnetic_order": "none", "formation_energy_with_spin_orbit_eV_per_atom": -0.643, "band_gap_with_spin_orbit_eV": 0.0, "states_at_fermi_level_with_spin_orbit_per_eV_per_atom": 0.79, "dimensions_of_bonding": 3, "is_polar": false, "nearest_neighbours_Å": {"Rh–Sn": 2.57, "Ba–Rh": 3.12}, "neighbours": {"Ba": "4 Rh (1 at 3.12 and 3 at 3.50 Å) and 7 Sn (3 at 3.72, 3 at 3.84 and 1 at 3.93 Å)", "Rh": "3 Sn at 2.57 Å and 4 Ba (1 at 3.12 and 3 at 3.50 Å)", "Sn": "3 Rh at 2.57 Å and 7 Ba (3 at 3.72, 3 at 3.84 and 1 at 3.93 Å)"}, "lowest_mixture_of_other_formulas": [{"formula": "BaRh3Sn2", "space_group": "P6/mmm", "share_of_atoms": 0.667, "formation_energy_eV_per_atom": -0.59, "structure_is_from": "Alexandria"}, {"formula": "Ba2Sn", "space_group": "Pnma", "share_of_atoms": 0.333, "formation_energy_eV_per_atom": -0.769, "structure_is_from": "the Materials Project"}], "energy_above_that_mixture_meV_per_atom": 5}, "notes_on_the_results": {"notes": ["The crystal lies 31 meV per atom above another structure of this formula, one from OQMD in space group P2_1/c. That structure has a formation energy of −0.675 eV per atom and 29.3 Å³ per atom, and is listed with 12 atoms in its primitive cell. On its own mesh of k-points, that structure's gap is zero in r²SCAN.", "No lower state came from starting with parallel or opposed spins."]}, "run_times": {"relaxation_and_ground_state": ["The learned potential PET-MAD, first guess at the structure, which DFT may not use (12 atoms): 10 s on 4 vCPUs (AMD EPYC).", "r²SCAN single point, 8 runs (12 atoms): from 14 s (32 k-points, spin-polarised) to 30 s (250 k-points) on 4 vCPUs (Intel Xeon), summing to 2.6 min.", "r²SCAN single point, 5 runs (spin-polarised, light settings): from 11 s (12 atoms, 5×5×5 k-mesh) to 37 s (24 atoms, 64 k-points) on 16 vCPUs, summing to 1.7 min.", "r²SCAN relaxation (12 atoms, 108 k-points, 5 steps): 10 s on 16 vCPUs (AMD EPYC).", "r²SCAN single point with band energies (12 atoms, 128 k-points, bands at 58 k-points): 8 s on 16 vCPUs (AMD EPYC).", "r²SCAN single point with density of states (12 atoms, 54 k-points, 432-point k-mesh for the density of states): 34 s on 4 vCPUs (Intel Xeon).", "r²SCAN+SOC single point with density of states (12 atoms, 54 k-points, 432-point k-mesh for the density of states): 43 s on 16 vCPUs (Intel Xeon).", "Together these used 57 vCPU-minutes."]}}